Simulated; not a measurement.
{"material": "amorphous In₅₉Sn₄₁ oxide", "family": "amorphous oxide semiconductors", "design": {"base": "Sn", "second": "In", "second_percent": 59, "third": null, "third_percent": 0, "fourth": null, "fourth_percent": 0}, "nominal_atomic_percent": {"In": 21.81, "O": 63.03, "Sn": 15.16}, "method": "One cell of this glass, which learned potentials quenched from the melt and DFT then relaxed. One cell's values scatter about the glass's. Springs kept the hot anions from pairing. So fast a quench leaves more disorder than a real glass has, and the composition may really crystallise or unmix. VASP then calculated the cells in r²SCAN+rVV10 at one k-point, without spin. A cell counts as relaxed if no force is over 0.15 eV/Å. A learned potential proposes how the ions follow a strain or a field, and directions in which it slides are pinned. That can leave one cell's modulus a fifth too high. The moduli are Voigt's averages, an upper bound. Neighbours are counted within 1.32 times the cation's usual distance to its three nearest anions, and their means are over the cations. The mean bond length averages each kind of bond's median. The formation energy is from the elements' crystals and molecules, whose runs had their own cutoff and k-meshes, with no correction. The electrons' responses are plain r²SCAN's. The spectrum is of independent electrons on a finer mesh, with the empty bands raised by HSE06's shift. Tauc's line is fitted where α is 30,000 to 200,000 per cm, and no gap is given where it ends well below the cells' lowest transitions. The index is at 633 nm, from ε∞ in a finite field, with that spectrum's dispersion.", "check_against_measurements": {"summary": "Against measurements on dense films and bulk glasses of oxides and oxynitrides, this method's mean error, and its root-mean-square error in a change, were: density 1% low and 5% (45 cases); Young's modulus 18% low and 21% (29 cases); index 1% high and 3% (34 cases); dielectric constant κ 3% low and 37% (76 cases); Tauc gap 13% low and 23% (31 cases, and 1 with no value). Over amorphous materials of all sorts, they were 1% high and 2% for 50 bond lengths, and 1% high and 13% for 53 coordination numbers. No formation energy or thermal conductivity was compared.", "properties": {"density": {"bar": "met", "least_change_taken_as_resolved": "12%"}, "Young's modulus": {"bar": "missed, with an error in a change of 21% (23% among films), against a bar of 11% and 64% for predicting no change", "least_change_taken_as_resolved": "26%"}, "refractive index": {"bar": "missed, with an error in a change of 4.1% among films, against a bar of 3.5% and 19% for predicting no change", "least_change_taken_as_resolved": "7%"}, "dielectric constant κ": {"bar": "missed, with an error in a change of 37% (45% among films), against a bar of 15% and 90% for predicting no change", "least_change_taken_as_resolved": "57%"}, "mean bond length": {"bar": "missed, with an error in a change of 2.7% among films, against a bar of 2% and 22% for predicting no change", "least_change_taken_as_resolved": "4%"}, "mean coordination number": {"bar": "missed, with an error in a change of 13% (15% among films), against a bar of 10% and 69% for predicting no change", "least_change_taken_as_resolved": "17%"}}}, "atoms_in_the_cell": {"In": 22, "O": 63, "Sn": 15}, "density_g_per_cm3": 6.84, "youngs_modulus_gpa": 131.637, "mean_coordination": 5.838, "mean_bond_length_angstrom": 2.135, "formation_energy_ev_per_atom": -1.788, "bulk_modulus_gpa": 118.745, "shear_modulus_gpa": 50.043, "failures": [], "structure_from_the_learned_potential": {"cubic_cell_side_angstrom": 10.908, "positions_angstrom": {"In": [[3.46, 7.076, 1.204], [0.458, 4.87, 2.517], [6.768, 1.749, 7.251], [9.2, 7.514, 5.295], [2.606, 1.801, 2.34], [9.907, 2.443, 5.014], [3.943, 1.125, 9.708], [1.123, 5.537, 6.16], [8.391, 5.045, 3.321], [9.565, 1.571, 1.737], [10.332, 7.837, 1.167], [9.665, 4.789, 10.784], [7.781, 10.42, 4.041], [9.104, 4.753, 7.316], [6.243, 6.137, 6.263], [2.504, 4.069, 10.526], [5.847, 9.231, 7.047], [7.735, 10.281, 10.467], [3.743, 6.263, 8.637], [6.3, 4.175, 9.349], [7.846, 7.222, 9.619], [4.584, 9.204, 10.183]], "O": [[5.111, 4.896, 7.648], [8.227, 5.589, 5.319], [3.253, 8.39, 2.858], [7.328, 5.351, 10.808], [7.234, 7.991, 6.136], [0.686, 1.491, 9.385], [4.378, 2.851, 3.305], [4.234, 9.785, 5.588], [6.99, 3.627, 2.718], [8.235, 8.409, 0.583], [1.881, 3.616, 3.221], [8.459, 8.458, 3.405], [4.259, 0.379, 2.062], [7.846, 2.698, 5.549], [10.888, 6.415, 4.323], [5.13, 2.228, 6.055], [2.603, 6.271, 4.709], [5.39, 4.823, 4.852], [2.669, 3.99, 5.843], [5.986, 9.371, 3.393], [2.291, 0.15, 3.669], [1.201, 9.879, 7.798], [4.191, 9.962, 8.206], [9.701, 0.296, 10.585], [5.177, 2.444, 8.679], [5.672, 0.137, 10.688], [2.883, 1.602, 7.797], [4.054, 5.341, 2.188], [0.711, 1.171, 5.497], [4.549, 5.094, 10.499], [10.214, 3.939, 8.945], [10.334, 6.689, 7.085], [7.851, 0.512, 8.691], [3.09, 2.291, 0.331], [10.643, 3.967, 6.164], [6.436, 1.088, 3.608], [8.942, 2.829, 0.219], [0.467, 8.879, 10.515], [9.764, 9.608, 5.579], [7.772, 0.295, 1.535], [2.803, 10.503, 10.529], [1.375, 6.75, 1.825], [7.234, 10.753, 6.204], [9.595, 5.898, 1.78], [6.734, 6.182, 2.558], [2.578, 4.484, 8.507], [4.485, 7.509, 7.065], [9.959, 6.76, 10.003], [5.366, 8.033, 0.866], [1.548, 8.923, 5.261], [5.877, 2.906, 0.477], [3.212, 7.591, 10.13], [1.888, 7.265, 7.707], [7.488, 5.854, 8.099], [0.248, 9.024, 2.842], [9.637, 0.647, 3.722], [9.829, 3.412, 3.115], [7.873, 3.133, 8.357], [0.695, 0.981, 1.542], [9.909, 1.2, 7.394], [9.279, 8.9, 8.537], [6.555, 8.816, 9.172], [0.724, 4.324, 0.524]], "Sn": [[3.503, 4.554, 4.037], [3.851, 3.3, 7.262], [1.064, 0.982, 7.458], [0.444, 10.456, 4.289], [1.543, 7.641, 3.673], [6.898, 8.086, 2.152], [5.986, 1.253, 1.581], [8.919, 10.335, 7.26], [6.113, 2.901, 4.417], [5.833, 4.74, 1.355], [4.073, 10.041, 3.614], [0.861, 10.859, 10.734], [0.151, 7.919, 8.652], [2.867, 8.948, 6.885], [9.469, 2.05, 9.319]]}}, "structure_relaxed_by_dft": {"cubic_cell_side_angstrom": 10.887, "positions_angstrom": {"In": [[3.448, 7.056, 1.195], [0.456, 4.863, 2.517], [6.75, 1.743, 7.238], [9.187, 7.502, 5.284], [2.605, 1.794, 2.325], [9.895, 2.438, 5.017], [3.938, 1.115, 9.687], [1.132, 5.524, 6.16], [8.381, 5.038, 3.326], [9.539, 1.583, 1.754], [10.305, 7.831, 1.182], [9.627, 4.784, 10.771], [7.773, 10.392, 4.031], [9.085, 4.75, 7.3], [6.231, 6.13, 6.255], [2.46, 4.041, 10.48], [5.831, 9.223, 7.029], [7.722, 10.262, 10.441], [3.729, 6.245, 8.622], [6.281, 4.166, 9.331], [7.825, 7.21, 9.602], [4.578, 9.181, 10.167]], "O": [[5.093, 4.879, 7.626], [8.208, 5.576, 5.32], [3.248, 8.379, 2.849], [7.309, 5.347, 10.791], [7.226, 7.989, 6.118], [0.7, 1.51, 9.376], [4.383, 2.84, 3.279], [4.222, 9.783, 5.582], [6.995, 3.61, 2.707], [8.221, 8.398, 0.577], [1.886, 3.608, 3.2], [8.466, 8.433, 3.387], [4.255, 0.365, 2.044], [7.837, 2.689, 5.541], [10.871, 6.399, 4.315], [5.117, 2.216, 6.033], [2.61, 6.262, 4.705], [5.388, 4.809, 4.842], [2.663, 3.969, 5.815], [5.979, 9.337, 3.394], [2.294, 0.161, 3.669], [1.187, 9.861, 7.785], [4.169, 9.948, 8.196], [9.682, 0.296, 10.536], [5.164, 2.439, 8.66], [5.668, 0.135, 10.666], [2.884, 1.583, 7.77], [4.066, 5.344, 2.201], [0.718, 1.17, 5.496], [4.514, 5.091, 10.479], [10.196, 3.937, 8.931], [10.308, 6.685, 7.073], [7.817, 0.506, 8.664], [3.087, 2.287, 0.322], [10.634, 3.959, 6.161], [6.421, 1.074, 3.604], [8.914, 2.823, 0.225], [0.456, 8.864, 10.504], [9.758, 9.595, 5.566], [7.768, 0.292, 1.533], [2.796, 10.475, 10.52], [1.375, 6.732, 1.82], [7.214, 10.733, 6.177], [9.57, 5.894, 1.78], [6.73, 6.168, 2.557], [2.548, 4.47, 8.463], [4.475, 7.492, 7.045], [9.94, 6.744, 9.981], [5.361, 8.001, 0.858], [1.548, 8.907, 5.257], [5.87, 2.902, 0.467], [3.192, 7.582, 10.104], [1.881, 7.247, 7.7], [7.46, 5.843, 8.086], [0.26, 9.016, 2.833], [9.619, 0.648, 3.725], [9.818, 3.402, 3.116], [7.855, 3.13, 8.341], [0.686, 0.978, 1.552], [9.883, 1.198, 7.382], [9.256, 8.887, 8.526], [6.533, 8.795, 9.145], [0.706, 4.32, 0.522]], "Sn": [[3.504, 4.541, 4.025], [3.837, 3.283, 7.236], [1.059, 0.983, 7.454], [0.45, 10.443, 4.279], [1.546, 7.625, 3.667], [6.892, 8.068, 2.143], [5.978, 1.25, 1.576], [8.893, 10.311, 7.238], [6.111, 2.889, 4.407], [5.827, 4.731, 1.356], [4.072, 10.023, 3.607], [0.858, 10.843, 10.72], [0.146, 7.906, 8.646], [2.859, 8.93, 6.878], [9.448, 2.056, 9.302]]}}, "run_times": ["melt and quench on the learned potential PET-MAD-S 1.6 (with VASP's single points, to correct its pressure), 6 runs (100 to 103 atoms): 3,994 to 9,800 s each on 16 vCPUs (AMD EPYC, Intel Xeon).", "r²SCAN+rVV10 relaxation in VASP, 6 runs (100 to 103 atoms): 410 to 5,113 s each on 16 vCPUs (AMD EPYC, Intel Xeon).", "r²SCAN response to a field in VASP, 4 runs (100 to 103 atoms): 1,586 to 3,562 s each on 16 vCPUs (AMD EPYC, Intel Xeon).", "r²SCAN+rVV10 force constants in VASP, 4 runs (100 to 103 atoms): 795 to 1,330 s each on 16 vCPUs (AMD EPYC, Intel Xeon).", "r²SCAN+rVV10 elastic constants in VASP, 6 runs (100 to 103 atoms): 1,342 to 2,544 s each on 16 vCPUs (AMD EPYC, Intel Xeon).", "HSE06 levels in VASP, 4 runs (100 to 103 atoms): 287 to 486 s each on 16 vCPUs (AMD EPYC).", "r²SCAN optical spectrum in VASP, 4 runs (100 to 103 atoms): 1,330 to 2,315 s each on 16 vCPUs (AMD EPYC)."]}